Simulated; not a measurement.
{"formula": "PtO(PO4)", "space_group": "C2/c", "property": "Bader charges", "method": {"name": "r²SCAN, with Bader's analysis of the density", "program": "our DFT code", "known_error": "In our tests on over 100 crystals, our DFT code's and VASP's mean charges of an element differed by 0.01 e in the median, and by about 0.3 e at most, in perchlorates, where our DFT code's match a calculation with all the electrons."}, "notes": ["Sites are numbered by element in the order of the structure's list, and are given only where an element's atoms differ by 0.05 e or more.", "A Bader charge is not an oxidation state: in a salt it's usually smaller, and in an alloy it also counts how the atoms share the space.", "Our own script averages the atoms' charges, and gives any maximum of the density on a bond between two like atoms of a non-metal or metalloid to those atoms.", "Electrons between the atoms, as in an electride, count as an atom's unless the density has a maximum there.", "The values leave out spin–orbit coupling."], "structure": {"cell": {"a": 7.186, "b": 7.204, "c": 7.126, "beta": 119.67}, "sites": [["Pt", "4a", 0, 0, 0], ["P", "4e", 0, 0.3814, 0.25], ["O", "4e", 0, 0.9014, 0.25], ["O", "8f", 0.0173, 0.2665, 0.439], ["O", "8f", 0.1871, 0.479, 0.8341]], "relaxed_in": "r²SCAN", "starting_structure": "a calculated one from the Alexandria database"}, "values": {"mean_charges_e": {"Pt": 2.0, "P": 3.87, "O": -1.17}, "charges_of_unlike_sites_e": {"O1": -0.67, "O2": -1.33, "O3": -1.27}, "mean_basin_volumes_Å3": {"Pt": 11.7, "P": 2.8, "O": 13.1}}, "ground_state": {"method": "r²SCAN", "program": "our DFT code", "energy_above_hull_meV_per_atom": 108, "magnetic_order": "none"}, "notes_on_the_results": {"notes": ["The remaining notes are on the crystal's structure and ground state.", "Spin–orbit coupling takes the ground state's density of states at the Fermi level from 0.22 to 0.12 per eV per atom."]}, "run_times": {"this_property": ["Our DFT code, r²SCAN single point with Bader charges (14 atoms, 576 k-points): 14 s on 16 vCPUs (AMD EPYC)."]}}